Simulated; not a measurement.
{"material": "amorphous Ta₆₈Si₁₃Ti₁₃Ga₆ oxide", "family": "optical oxide films and glasses", "design": {"base": "Ta", "second": "Si", "second_percent": 13, "third": "Ti", "third_percent": 13, "fourth": "Ga", "fourth_percent": 6}, "nominal_atomic_percent": {"Ga": 1.81, "O": 69.79, "Si": 3.93, "Ta": 20.54, "Ti": 3.93}, "method": "One cell of this glass, which learned potentials quenched from the melt and DFT then relaxed. One cell's values scatter about the glass's. Springs kept the hot anions from pairing. So fast a quench leaves more disorder than a real glass has, and the composition may really crystallise or unmix. VASP then calculated the cells in r²SCAN+rVV10 at one k-point, without spin. A cell counts as relaxed if no force is over 0.15 eV/Å. A learned potential proposes how the ions follow a strain or a field, and directions in which it slides are pinned. That can leave one cell's modulus a fifth too high. The moduli are Voigt's averages, an upper bound. Neighbours are counted within 1.32 times the cation's usual distance to its three nearest anions, and their means are over the cations. The mean bond length averages each kind of bond's median. The formation energy is from the elements' crystals and molecules, whose runs had their own cutoff and k-meshes, with no correction. The electrons' responses are plain r²SCAN's. The spectrum is of independent electrons on a finer mesh, with the empty bands raised by HSE06's shift. Tauc's line is fitted where α is 30,000 to 200,000 per cm, and no gap is given where it ends well below the cells' lowest transitions. The index is at 633 nm, from ε∞ in a finite field, with that spectrum's dispersion.", "check_against_measurements": {"summary": "Against measurements on dense films and bulk glasses of oxides and oxynitrides, this method's mean error, and its root-mean-square error in a change, were: density 1% low and 5% (45 cases); Young's modulus 18% low and 21% (29 cases); index 1% high and 3% (34 cases); dielectric constant κ 3% low and 37% (76 cases); Tauc gap 13% low and 23% (31 cases, and 1 with no value). Over amorphous materials of all sorts, they were 1% high and 2% for 50 bond lengths, and 1% high and 13% for 53 coordination numbers. No formation energy or thermal conductivity was compared.", "properties": {"density": {"bar": "met", "least_change_taken_as_resolved": "12%"}, "Young's modulus": {"bar": "missed, with an error in a change of 21% (23% among films), against a bar of 11% and 64% for predicting no change", "least_change_taken_as_resolved": "26%"}, "refractive index": {"bar": "missed, with an error in a change of 4.1% among films, against a bar of 3.5% and 19% for predicting no change", "least_change_taken_as_resolved": "7%"}, "dielectric constant κ": {"bar": "missed, with an error in a change of 37% (45% among films), against a bar of 15% and 90% for predicting no change", "least_change_taken_as_resolved": "57%"}, "Tauc gap": {"bar": "missed, with an error in a change of 23%, against a bar of 9% and 39% for predicting no change", "least_change_taken_as_resolved": "26%"}, "mean bond length": {"bar": "missed, with an error in a change of 2.7% among films, against a bar of 2% and 22% for predicting no change", "least_change_taken_as_resolved": "4%"}, "mean coordination number": {"bar": "missed, with an error in a change of 13% (15% among films), against a bar of 10% and 69% for predicting no change", "least_change_taken_as_resolved": "17%"}}}, "atoms_in_the_cell": {"Ga": 1, "O": 70, "Si": 4, "Ta": 21, "Ti": 4}, "density_g_per_cm3": 6.705, "youngs_modulus_gpa": 103.168, "mean_coordination": 5.4, "mean_bond_length_angstrom": 1.92, "formation_energy_ev_per_atom": -3.016, "static_dielectric_constant": 20.18, "refractive_index": 2.094, "tauc_gap_ev": 4.462, "bulk_modulus_gpa": 74.983, "shear_modulus_gpa": 40.595, "electronic_dielectric_constant": 4.208, "hse06_gap_between_levels_at_gamma_ev": 4.437, "failures": [], "structure_from_the_learned_potential": {"cubic_cell_side_angstrom": 10.981, "positions_angstrom": {"Ga": [[9.994, 4.021, 9.803]], "O": [[3.713, 9.111, 3.576], [5.234, 10.203, 8.346], [1.141, 2.688, 2.85], [1.765, 7.921, 8.354], [9.461, 2.85, 8.437], [2.232, 0.563, 4.886], [7.556, 4.514, 3.178], [5.779, 3.794, 7.327], [4.487, 5.369, 5.825], [4.413, 8.479, 9.849], [1.455, 8.862, 0.836], [4.012, 7.47, 1.248], [5.839, 7.604, 4.77], [4.801, 0.514, 3.484], [8.512, 5.022, 10.358], [2.186, 2.036, 9.851], [8.7, 1.02, 10.402], [3.571, 5.763, 9.862], [8.16, 0.967, 4.532], [8.426, 3.362, 5.959], [0.052, 6.698, 5.66], [2.981, 4.233, 7.983], [6.622, 9.874, 6.175], [9.022, 7.466, 10.111], [6.925, 1.197, 7.526], [0.003, 4.021, 6.67], [10.44, 0.46, 1.618], [5.967, 5.802, 9.067], [1.32, 5.189, 3.135], [5.781, 0.816, 10.478], [10.781, 1.558, 5.181], [8.315, 6.469, 5.419], [7.677, 6.895, 1.662], [8.126, 4.997, 7.707], [10.459, 3.015, 0.37], [7.628, 9.875, 9.444], [6.205, 2.617, 4.209], [9.764, 5.162, 1.637], [9.393, 2.587, 2.898], [2.519, 7.079, 4.92], [4.453, 3.308, 10.027], [6.611, 7.681, 10.47], [10.055, 9.134, 8.133], [7.37, 7.658, 7.601], [0.839, 8.923, 5.882], [7.598, 2.911, 1.061], [9.93, 4.643, 4.399], [4.206, 7.153, 7.599], [1.824, 10.704, 2.446], [3.639, 9.334, 6.316], [4.299, 10.143, 0.753], [10.681, 10.513, 3.827], [3.601, 2.857, 3.824], [9.876, 9.603, 0.009], [5.013, 2.548, 1.767], [2.659, 4.131, 0.841], [6.972, 9.756, 0.931], [9.402, 8.636, 2.196], [8.907, 9.125, 5.287], [9.989, 6.432, 7.862], [4.765, 0.685, 6.161], [9.558, 0.492, 7.179], [5.909, 5.136, 0.676], [1.27, 1.583, 7.528], [0.791, 8.201, 3.258], [4.051, 5.517, 3.129], [0.749, 4.558, 9.638], [0.206, 0.353, 9.522], [7.048, 3.095, 9.569], [2.573, 10.509, 8.716]], "Si": [[5.92, 0.018, 7.072], [1.634, 0.818, 8.923], [1.046, 7.715, 4.752], [4.96, 2.105, 3.331]], "Ta": [[3.143, 9.164, 1.741], [2.482, 3.916, 9.848], [7.411, 3.018, 7.778], [5.823, 2.603, 10.977], [10.701, 4.141, 2.859], [7.839, 6.459, 9.024], [4.942, 6.585, 10.816], [9.462, 10.545, 9.357], [9.463, 10.962, 5.309], [9.277, 1.808, 1.006], [0.188, 7.902, 7.393], [5.837, 9.888, 10.323], [2.835, 4.173, 2.675], [7.793, 5.061, 1.433], [7.356, 8.093, 5.769], [3.797, 10.605, 4.884], [9.55, 5.258, 6.265], [4.531, 5.239, 7.732], [3.501, 8.849, 8.139], [8.295, 8.428, 0.634], [0.044, 9.574, 1.946]], "Ti": [[4.241, 6.63, 4.603], [7.958, 2.942, 4.208], [0.974, 0.945, 3.616], [10.7, 2.254, 6.967]]}}, "structure_relaxed_by_dft": {"cubic_cell_side_angstrom": 10.944, "positions_angstrom": {"Ga": [[9.939, 3.991, 9.775]], "O": [[3.675, 9.067, 3.528], [5.209, 10.261, 8.338], [1.192, 2.643, 2.796], [1.814, 7.87, 8.309], [9.446, 2.758, 8.438], [2.209, 0.54, 4.803], [7.576, 4.527, 3.217], [5.77, 3.746, 7.284], [4.518, 5.329, 5.761], [4.533, 8.436, 9.8], [1.396, 8.759, 0.781], [4.02, 7.44, 1.194], [5.802, 7.601, 4.705], [4.755, 0.545, 3.395], [8.48, 4.997, 10.378], [2.185, 2.041, 9.85], [8.645, 1.047, 10.393], [3.564, 5.766, 9.765], [8.135, 0.915, 4.541], [8.437, 3.33, 5.943], [0.044, 6.665, 5.636], [2.928, 4.227, 7.898], [6.62, 9.817, 6.177], [9.085, 7.427, 10.093], [6.943, 1.171, 7.517], [0.035, 3.987, 6.711], [10.418, 0.489, 1.64], [5.947, 5.754, 8.976], [1.397, 5.142, 3.085], [5.72, 0.96, 10.595], [10.738, 1.5, 5.199], [8.237, 6.366, 5.407], [7.601, 6.913, 1.672], [8.16, 4.925, 7.722], [10.408, 3.049, 0.431], [7.6, 9.807, 9.555], [6.218, 2.596, 4.167], [9.757, 5.236, 1.685], [9.416, 2.565, 2.934], [2.504, 7.054, 4.887], [4.429, 3.365, 9.909], [6.717, 7.446, 10.402], [10.07, 9.087, 8.209], [7.371, 7.616, 7.568], [0.812, 8.904, 5.852], [7.546, 2.912, 1.157], [9.997, 4.594, 4.4], [4.237, 7.142, 7.523], [1.776, 10.619, 2.391], [3.609, 9.358, 6.306], [4.117, 10.151, 0.665], [10.602, 10.438, 3.794], [3.584, 2.889, 3.975], [9.811, 9.626, 0.03], [4.796, 2.738, 1.83], [2.642, 4.174, 0.778], [6.759, 9.629, 0.964], [9.282, 8.623, 2.18], [8.919, 9.015, 5.289], [9.95, 6.415, 7.829], [4.787, 0.703, 6.066], [9.52, 0.416, 7.227], [5.9, 5.01, 0.626], [1.29, 1.532, 7.521], [0.758, 8.148, 3.211], [4.078, 5.496, 3.075], [0.706, 4.565, 9.574], [0.19, 0.378, 9.546], [7.018, 3.089, 9.57], [2.57, 10.444, 8.772]], "Si": [[5.902, 0.035, 7.023], [1.639, 0.801, 8.945], [1.025, 7.687, 4.716], [4.901, 2.146, 3.372]], "Ta": [[3.062, 9.08, 1.693], [2.446, 3.934, 9.782], [7.404, 3.004, 7.765], [5.769, 2.826, 0.057], [10.736, 4.136, 2.818], [7.863, 6.444, 9.005], [4.963, 6.551, 10.725], [9.398, 10.606, 9.238], [9.437, 10.875, 5.305], [9.215, 1.819, 1.042], [0.213, 7.876, 7.384], [5.723, 10.05, 10.352], [2.915, 4.092, 2.626], [7.807, 5.108, 1.467], [7.33, 8.034, 5.729], [3.788, 10.561, 4.808], [9.549, 5.233, 6.235], [4.512, 5.203, 7.675], [3.534, 8.818, 8.115], [8.237, 8.453, 0.544], [10.919, 9.516, 1.874]], "Ti": [[4.231, 6.595, 4.555], [7.965, 2.938, 4.187], [0.928, 0.906, 3.54], [10.698, 2.236, 6.958]]}}, "run_times": ["melt and quench on the learned potential PET-MAD-S 1.6 (with VASP's single points, to correct its pressure), 6 runs (99 to 103 atoms): 4,525 to 6,183 s each on 4 vCPUs (AMD EPYC, Intel Xeon).", "r²SCAN+rVV10 relaxation in VASP, 6 runs (99 to 103 atoms): 1,113 to 4,307 s each on 16 vCPUs (AMD EPYC, Intel Xeon).", "r²SCAN response to a field in VASP, 4 runs (99 to 100 atoms): 1,209 to 3,255 s each on 16 vCPUs (AMD EPYC, Intel Xeon).", "r²SCAN response to a field in VASP (again, by damped steps, as the Born charges had missed their sum rule), 3 runs (99 to 100 atoms): 1,756 to 2,871 s each on 16 vCPUs (AMD EPYC, Intel Xeon).", "r²SCAN+rVV10 force constants in VASP, 4 runs (99 to 100 atoms): 1,026 to 1,586 s each on 16 vCPUs (AMD EPYC, Intel Xeon).", "r²SCAN+rVV10 elastic constants in VASP, 6 runs (99 to 103 atoms): 1,699 to 2,711 s each on 16 vCPUs (AMD EPYC, Intel Xeon).", "HSE06 levels in VASP, 4 runs (99 to 100 atoms): 226 to 337 s each on 16 vCPUs (AMD EPYC, Intel Xeon).", "r²SCAN optical spectrum in VASP, 4 runs (99 to 100 atoms): 489 to 1,766 s each on 16 vCPUs (AMD EPYC, Intel Xeon)."]}